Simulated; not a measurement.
{"series": "O K edges: oxygen vacancies in amorphous In–Ga–Zn oxides in which Zn is 1/3 of the cations", "what_changes": "how much of the rest is Ga, in place of In, and the rate of cooling where the members' names differ in it", "about": "These values are gathered from the members' own records, and the series may have further members that aren't given here. A pair of members is compared in the methods that have both. The methods disagree on it if two put it in opposite orders, each by more than any stated margin, and it's otherwise too close to tell if one is within that margin. Signs are counted likewise. A percentage is null where the mean size is within the margin. Agreement between methods doesn't show that they're right.", "quantities": [{"quantity": "the mean over a film of the change from the perfect film in the edge of the most changed O within 4 Å at charge +2, in eV", "methods_and_checks": ["Plane-wave PAW DFT in VASP 6.6.1, with the potentials In_d, Ga_d_GW, Zn, O and H, at 450 eV, in a periodic amorphous cell of about 72 metal atoms, made self-consistent at the one k-point (¼, ¼, ¼). Each run begins with a rough one in PBEsol, which in a charged cell gives a BRMIX warning, as it starts from neutral atoms. Every run is a single point at a structure that r²SCAN relaxed in our DFT code, in a cell that a learned potential had quenched. A defect's structure is a minimum from a search about one site. It needn't be the lowest there, nor its charge the stable one. The cell has one defect for about 100 O, and a uniform background cancels any charge. Its O are matched to the perfect film's by the least movement, which also names any vacant site, and a distance from the defect is from the nearest of that site and its H. The O K edge is the absorption of X-rays by one O's 1s electron, in the dipole approximation, as the mean of three polarisations. The cell is made self-consistent, without spin, with a whole 1s electron or half of one taken from that O and from the cell, in the meta-GGA r²SCAN or LAK. With that density held, the empty levels are found at four special k-points. A line's energy is its level, plus the cost in total energy of the whole hole in the same functional, plus one constant for each method, which puts crystalline ZnO's highest peak at 537.6 eV, the median of seven published spectra, which span 1.1 eV. Lines are Gaussians, 1 eV wide at half height, and there are no vibrations or excitations of a second electron. Everything is for 528 to 548 eV. The edge is where the cross-section first reaches 0.25 Mb, the mean energy is weighted by it, and a peak is a maximum that stands out by 3% of the highest. An initial-state shift is the depth of r²SCAN's 1s level with no hole, less the mean in the perfect cell. For that, the levels of the half of the atoms that lie furthest from the defect are aligned with the perfect cell's. The O is the hydroxyl's, or at a vacancy the one within 4 Å whose level the vacancy changes most, up or down. It's compared with the O at the same site of the perfect film. A film's spectrum would be the mean over all its O. In, Ga and Zn count as bonded to O within 2.65, 2.35 and 2.5 Å, and to H within 2.45, 2.2 and 2.25, and H to O within 1.3. At three sites in r²SCAN with a whole hole, a 3×3×3 mesh in place of the four k-points changed the cross-section by 1% on average, and moved the edge and peaks by at most 0.1 eV, though a faint peak can come or go. No larger cell was tried, and no second code has repeated a spectrum. Six measured peaks of crystalline β-Ga₂O₃, In₂O₃ and Mg(OH)₂ were compared with our nearest ones. On the scale that we had fixed beforehand, from the highest peaks of ZnO and MgO, r²SCAN's with a whole hole were 1.0 eV off on average, or 30% of the peaks' spacing, which misses our bar of 15%. That matched different peaks of MgO, so after seeing the spectra we set the scale here on ZnO alone. On it the miss is 0.5 eV (15%) with a whole hole in either functional, which is no fresh test. Half a hole does as well on the oxides, but gives no separate first peak in the hydroxide. The heights weren't checked, and we found no measured spectrum of a film like these or of a defect. Sites with no such form, which can be most of them, give no value. Two sites that lead to one form count once, and a quantity is over those that have it in all its methods. The methods share their atoms, so they can agree on a difference that is only the sample's scatter."], "members": [{"member": "In:Ga:Zn = 2:0:1, cooled at 30 K/ps", "note": "Over 35 values, with a standard error of about 0.06. In 11, the form lies over another that a wider search found at its site. In 13, the form leaves a lasting rearrangement of the film. In 1, the form relaxes to another structure in HSE06.", "r²SCAN, whole hole": -0.22, "r²SCAN, half a hole": -0.25, "LAK, whole hole": -0.26}, {"member": "In:Ga:Zn = 5:1:3, cooled at 10 K/ps", "note": "Over 27 values, with a standard error of about 0.08. In 13, the form leaves a lasting rearrangement of the film. In 1, the form relaxes to another structure in HSE06. In 7, the form lies over another that a wider search found at its site.", "r²SCAN, whole hole": -0.2, "r²SCAN, half a hole": -0.25, "LAK, whole hole": -0.25}, {"member": "In:Ga:Zn = 3:1:2, cooled at 10 K/ps", "note": "Over 29 values, with a standard error of about 0.08. In 2, the form lies over another that a wider search found at its site. In 10, the form leaves a lasting rearrangement of the film. In 1, the form relaxes to another structure in HSE06.", "r²SCAN, whole hole": -0.07, "r²SCAN, half a hole": -0.11, "LAK, whole hole": -0.12}, {"member": "In:Ga:Zn = 4:2:3, cooled at 10 K/ps", "note": "Over 24 values, with a standard error of about 0.13. In 3, the form relaxes to another structure in HSE06. In 4, the form leaves a lasting rearrangement of the film. In 2, the form lies over another that a wider search found at its site.", "r²SCAN, whole hole": -0.05, "r²SCAN, half a hole": -0.06, "LAK, whole hole": -0.1}, {"member": "In:Ga:Zn = 1:1:1, cooled at 10 K/ps", "note": "Over 71 values, with a standard error of about 0.05. In 12, the form lies over another that a wider search found at its site. In 19, the form leaves a lasting rearrangement of the film.", "r²SCAN, whole hole": -0.05, "r²SCAN, half a hole": -0.1, "LAK, whole hole": -0.09}, {"member": "In:Ga:Zn = 1:3:2, cooled at 10 K/ps", "note": "Over 33 values, with a standard error of about 0.09. In 11, the form leaves a lasting rearrangement of the film. In 5, the form lies over another that a wider search found at its site.", "r²SCAN, whole hole": -0.13, "r²SCAN, half a hole": -0.19, "LAK, whole hole": -0.17}, {"member": "In:Ga:Zn = 0:2:1, cooled at 10 K/ps", "note": "Over 34 values, with a standard error of about 0.08. In 15, the form leaves a lasting rearrangement of the film. In 3, the form lies over another that a wider search found at its site.", "r²SCAN, whole hole": 0.01, "r²SCAN, half a hole": 0.01, "LAK, whole hole": -0.02}], "agreement": {"margin": 0.18, "all methods": {"on_each_member's_sign": {"agree": 2, "disagree": 0, "too_close_to_tell": 5}, "on_each_pair's_order": {"agree": 2, "disagree": 0, "too_close_to_tell": 19}}, "r²SCAN, half a hole against r²SCAN, whole hole": {"on_each_member's_sign": {"agree": 2, "disagree": 0, "too_close_to_tell": 5}, "on_each_pair's_order": {"agree": 2, "disagree": 0, "too_close_to_tell": 19}, "mean_difference": -0.0343, "mean_absolute_difference_as_percent_of_the_mean_size": null, "mean_absolute_difference_in_changes_between_members_as_percent_of_their_mean_size": null}, "LAK, whole hole against r²SCAN, whole hole": {"on_each_member's_sign": {"agree": 2, "disagree": 0, "too_close_to_tell": 5}, "on_each_pair's_order": {"agree": 2, "disagree": 0, "too_close_to_tell": 19}, "mean_difference": -0.0429, "mean_absolute_difference_as_percent_of_the_mean_size": null, "mean_absolute_difference_in_changes_between_members_as_percent_of_their_mean_size": null}}}, {"quantity": "the mean over a film of the change from the perfect film in the edge of the most changed O within 4 Å at charge 0, in eV", "methods_and_checks": ["Plane-wave PAW DFT in VASP 6.6.1, with the potentials In_d, Ga_d_GW, Zn, O and H, at 450 eV, in a periodic amorphous cell of about 72 metal atoms, made self-consistent at the one k-point (¼, ¼, ¼). Each run begins with a rough one in PBEsol, which in a charged cell gives a BRMIX warning, as it starts from neutral atoms. Every run is a single point at a structure that r²SCAN relaxed in our DFT code, in a cell that a learned potential had quenched. A defect's structure is a minimum from a search about one site. It needn't be the lowest there, nor its charge the stable one. The cell has one defect for about 100 O, and a uniform background cancels any charge. Its O are matched to the perfect film's by the least movement, which also names any vacant site, and a distance from the defect is from the nearest of that site and its H. The O K edge is the absorption of X-rays by one O's 1s electron, in the dipole approximation, as the mean of three polarisations. The cell is made self-consistent, without spin, with a whole 1s electron or half of one taken from that O and from the cell, in the meta-GGA r²SCAN or LAK. With that density held, the empty levels are found at four special k-points. A line's energy is its level, plus the cost in total energy of the whole hole in the same functional, plus one constant for each method, which puts crystalline ZnO's highest peak at 537.6 eV, the median of seven published spectra, which span 1.1 eV. Lines are Gaussians, 1 eV wide at half height, and there are no vibrations or excitations of a second electron. Everything is for 528 to 548 eV. The edge is where the cross-section first reaches 0.25 Mb, the mean energy is weighted by it, and a peak is a maximum that stands out by 3% of the highest. An initial-state shift is the depth of r²SCAN's 1s level with no hole, less the mean in the perfect cell. For that, the levels of the half of the atoms that lie furthest from the defect are aligned with the perfect cell's. The O is the hydroxyl's, or at a vacancy the one within 4 Å whose level the vacancy changes most, up or down. It's compared with the O at the same site of the perfect film. A film's spectrum would be the mean over all its O. In, Ga and Zn count as bonded to O within 2.65, 2.35 and 2.5 Å, and to H within 2.45, 2.2 and 2.25, and H to O within 1.3. At three sites in r²SCAN with a whole hole, a 3×3×3 mesh in place of the four k-points changed the cross-section by 1% on average, and moved the edge and peaks by at most 0.1 eV, though a faint peak can come or go. No larger cell was tried, and no second code has repeated a spectrum. Six measured peaks of crystalline β-Ga₂O₃, In₂O₃ and Mg(OH)₂ were compared with our nearest ones. On the scale that we had fixed beforehand, from the highest peaks of ZnO and MgO, r²SCAN's with a whole hole were 1.0 eV off on average, or 30% of the peaks' spacing, which misses our bar of 15%. That matched different peaks of MgO, so after seeing the spectra we set the scale here on ZnO alone. On it the miss is 0.5 eV (15%) with a whole hole in either functional, which is no fresh test. Half a hole does as well on the oxides, but gives no separate first peak in the hydroxide. The heights weren't checked, and we found no measured spectrum of a film like these or of a defect. Sites with no such form, which can be most of them, give no value. Two sites that lead to one form count once, and a quantity is over those that have it in all its methods. The methods share their atoms, so they can agree on a difference that is only the sample's scatter."], "members": [{"member": "In:Ga:Zn = 2:0:1, cooled at 30 K/ps", "note": "Over 23 values, with a standard error of about 0.08. In 9, the form is shallow in r²SCAN, and may ionise in a larger cell. In 7, the form leaves a lasting rearrangement of the film. In 2, the form relaxes to another structure in HSE06.", "r²SCAN, whole hole": -0.3, "r²SCAN, half a hole": -0.39, "LAK, whole hole": -0.31}, {"member": "In:Ga:Zn = 5:1:3, cooled at 10 K/ps", "note": "Over 21 values, with a standard error of about 0.07. In 5, the form is shallow in r²SCAN, and may ionise in a larger cell. In 3, the form relaxes to another structure in HSE06.", "r²SCAN, whole hole": -0.35, "r²SCAN, half a hole": -0.45, "LAK, whole hole": -0.34}, {"member": "In:Ga:Zn = 3:1:2, cooled at 10 K/ps", "note": "Over 24 values, with a standard error of about 0.08. In 8, the form is shallow in r²SCAN, and may ionise in a larger cell. In 6, the form leaves a lasting rearrangement of the film.", "r²SCAN, whole hole": -0.32, "r²SCAN, half a hole": -0.43, "LAK, whole hole": -0.34}, {"member": "In:Ga:Zn = 4:2:3, cooled at 10 K/ps", "note": "Over 23 values, with a standard error of about 0.06. In 5, the form is shallow in r²SCAN, and may ionise in a larger cell. In 1, the form leaves a lasting rearrangement of the film.", "r²SCAN, whole hole": -0.27, "r²SCAN, half a hole": -0.38, "LAK, whole hole": -0.28}, {"member": "In:Ga:Zn = 1:1:1, cooled at 10 K/ps", "note": "Over 64 values, with a standard error of about 0.05. In 6, the form is shallow in r²SCAN, and may ionise in a larger cell. In 7, the form leaves a lasting rearrangement of the film.", "r²SCAN, whole hole": -0.23, "r²SCAN, half a hole": -0.32, "LAK, whole hole": -0.24}, {"member": "In:Ga:Zn = 1:3:2, cooled at 10 K/ps", "note": "Over 32 values, with a standard error of about 0.06. In 1, the form lies over another that a wider search found at its site. In 2, the form leaves a lasting rearrangement of the film.", "r²SCAN, whole hole": -0.19, "r²SCAN, half a hole": -0.3, "LAK, whole hole": -0.2}, {"member": "In:Ga:Zn = 0:2:1, cooled at 10 K/ps", "note": "Over 32 values, with a standard error of about 0.07. In 8, the form leaves a lasting rearrangement of the film.", "r²SCAN, whole hole": -0.33, "r²SCAN, half a hole": -0.43, "LAK, whole hole": -0.33}], "agreement": {"margin": 0.12, "all methods": {"on_each_member's_sign": {"agree": 7, "disagree": 0}, "on_each_pair's_order": {"agree": 3, "disagree": 0, "too_close_to_tell": 18}}, "r²SCAN, half a hole against r²SCAN, whole hole": {"on_each_member's_sign": {"agree": 7, "disagree": 0}, "on_each_pair's_order": {"agree": 3, "disagree": 0, "too_close_to_tell": 18}, "mean_difference": -0.101, "mean_absolute_difference_as_percent_of_the_mean_size": 35.7, "mean_absolute_difference_in_changes_between_members_as_percent_of_their_mean_size": null}, "LAK, whole hole against r²SCAN, whole hole": {"on_each_member's_sign": {"agree": 7, "disagree": 0}, "on_each_pair's_order": {"agree": 3, "disagree": 0, "too_close_to_tell": 18}, "mean_difference": -0.00714, "mean_absolute_difference_as_percent_of_the_mean_size": 3.5, "mean_absolute_difference_in_changes_between_members_as_percent_of_their_mean_size": null}}}, {"quantity": "the mean over a film of the change from the perfect film in the mean energy of the most changed O within 4 Å at charge +2, in eV", "methods_and_checks": ["Plane-wave PAW DFT in VASP 6.6.1, with the potentials In_d, Ga_d_GW, Zn, O and H, at 450 eV, in a periodic amorphous cell of about 72 metal atoms, made self-consistent at the one k-point (¼, ¼, ¼). Each run begins with a rough one in PBEsol, which in a charged cell gives a BRMIX warning, as it starts from neutral atoms. Every run is a single point at a structure that r²SCAN relaxed in our DFT code, in a cell that a learned potential had quenched. A defect's structure is a minimum from a search about one site. It needn't be the lowest there, nor its charge the stable one. The cell has one defect for about 100 O, and a uniform background cancels any charge. Its O are matched to the perfect film's by the least movement, which also names any vacant site, and a distance from the defect is from the nearest of that site and its H. The O K edge is the absorption of X-rays by one O's 1s electron, in the dipole approximation, as the mean of three polarisations. The cell is made self-consistent, without spin, with a whole 1s electron or half of one taken from that O and from the cell, in the meta-GGA r²SCAN or LAK. With that density held, the empty levels are found at four special k-points. A line's energy is its level, plus the cost in total energy of the whole hole in the same functional, plus one constant for each method, which puts crystalline ZnO's highest peak at 537.6 eV, the median of seven published spectra, which span 1.1 eV. Lines are Gaussians, 1 eV wide at half height, and there are no vibrations or excitations of a second electron. Everything is for 528 to 548 eV. The edge is where the cross-section first reaches 0.25 Mb, the mean energy is weighted by it, and a peak is a maximum that stands out by 3% of the highest. An initial-state shift is the depth of r²SCAN's 1s level with no hole, less the mean in the perfect cell. For that, the levels of the half of the atoms that lie furthest from the defect are aligned with the perfect cell's. The O is the hydroxyl's, or at a vacancy the one within 4 Å whose level the vacancy changes most, up or down. It's compared with the O at the same site of the perfect film. A film's spectrum would be the mean over all its O. In, Ga and Zn count as bonded to O within 2.65, 2.35 and 2.5 Å, and to H within 2.45, 2.2 and 2.25, and H to O within 1.3. At three sites in r²SCAN with a whole hole, a 3×3×3 mesh in place of the four k-points changed the cross-section by 1% on average, and moved the edge and peaks by at most 0.1 eV, though a faint peak can come or go. No larger cell was tried, and no second code has repeated a spectrum. Six measured peaks of crystalline β-Ga₂O₃, In₂O₃ and Mg(OH)₂ were compared with our nearest ones. On the scale that we had fixed beforehand, from the highest peaks of ZnO and MgO, r²SCAN's with a whole hole were 1.0 eV off on average, or 30% of the peaks' spacing, which misses our bar of 15%. That matched different peaks of MgO, so after seeing the spectra we set the scale here on ZnO alone. On it the miss is 0.5 eV (15%) with a whole hole in either functional, which is no fresh test. Half a hole does as well on the oxides, but gives no separate first peak in the hydroxide. The heights weren't checked, and we found no measured spectrum of a film like these or of a defect. Sites with no such form, which can be most of them, give no value. Two sites that lead to one form count once, and a quantity is over those that have it in all its methods. The methods share their atoms, so they can agree on a difference that is only the sample's scatter."], "members": [{"member": "In:Ga:Zn = 2:0:1, cooled at 30 K/ps", "note": "Over 35 values, with a standard error of about 0.04. In 11, the form lies over another that a wider search found at its site. In 13, the form leaves a lasting rearrangement of the film. In 1, the form relaxes to another structure in HSE06.", "r²SCAN, whole hole": -0.13, "r²SCAN, half a hole": -0.19, "LAK, whole hole": -0.16}, {"member": "In:Ga:Zn = 5:1:3, cooled at 10 K/ps", "note": "Over 27 values, with a standard error of about 0.05. In 13, the form leaves a lasting rearrangement of the film. In 1, the form relaxes to another structure in HSE06. In 7, the form lies over another that a wider search found at its site.", "r²SCAN, whole hole": 0.02, "r²SCAN, half a hole": -0.03, "LAK, whole hole": 0.0}, {"member": "In:Ga:Zn = 3:1:2, cooled at 10 K/ps", "note": "Over 29 values, with a standard error of about 0.05. In 2, the form lies over another that a wider search found at its site. In 10, the form leaves a lasting rearrangement of the film. In 1, the form relaxes to another structure in HSE06.", "r²SCAN, whole hole": -0.07, "r²SCAN, half a hole": -0.1, "LAK, whole hole": -0.08}, {"member": "In:Ga:Zn = 4:2:3, cooled at 10 K/ps", "note": "Over 24 values, with a standard error of about 0.04. In 3, the form relaxes to another structure in HSE06. In 4, the form leaves a lasting rearrangement of the film. In 2, the form lies over another that a wider search found at its site.", "r²SCAN, whole hole": -0.07, "r²SCAN, half a hole": -0.11, "LAK, whole hole": -0.09}, {"member": "In:Ga:Zn = 1:1:1, cooled at 10 K/ps", "note": "Over 71 values, with a standard error of about 0.03. In 12, the form lies over another that a wider search found at its site. In 19, the form leaves a lasting rearrangement of the film.", "r²SCAN, whole hole": -0.1, "r²SCAN, half a hole": -0.16, "LAK, whole hole": -0.11}, {"member": "In:Ga:Zn = 1:3:2, cooled at 10 K/ps", "note": "Over 33 values, with a standard error of about 0.04. In 11, the form leaves a lasting rearrangement of the film. In 5, the form lies over another that a wider search found at its site.", "r²SCAN, whole hole": -0.11, "r²SCAN, half a hole": -0.16, "LAK, whole hole": -0.13}, {"member": "In:Ga:Zn = 0:2:1, cooled at 10 K/ps", "note": "Over 34 values, with a standard error of about 0.05. In 15, the form leaves a lasting rearrangement of the film. In 3, the form lies over another that a wider search found at its site.", "r²SCAN, whole hole": -0.15, "r²SCAN, half a hole": -0.16, "LAK, whole hole": -0.16}], "agreement": {"margin": 0.08, "all methods": {"on_each_member's_sign": {"agree": 4, "disagree": 0, "too_close_to_tell": 3}, "on_each_pair's_order": {"agree": 4, "disagree": 0, "too_close_to_tell": 17}}, "r²SCAN, half a hole against r²SCAN, whole hole": {"on_each_member's_sign": {"agree": 4, "disagree": 0, "too_close_to_tell": 3}, "on_each_pair's_order": {"agree": 4, "disagree": 0, "too_close_to_tell": 17}, "mean_difference": -0.0429, "mean_absolute_difference_as_percent_of_the_mean_size": 46.2, "mean_absolute_difference_in_changes_between_members_as_percent_of_their_mean_size": null}, "LAK, whole hole against r²SCAN, whole hole": {"on_each_member's_sign": {"agree": 4, "disagree": 0, "too_close_to_tell": 3}, "on_each_pair's_order": {"agree": 5, "disagree": 0, "too_close_to_tell": 16}, "mean_difference": -0.0171, "mean_absolute_difference_as_percent_of_the_mean_size": 18.5, "mean_absolute_difference_in_changes_between_members_as_percent_of_their_mean_size": null}}}, {"quantity": "the mean over a film of the change from the perfect film in the mean energy of the most changed O within 4 Å at charge 0, in eV", "methods_and_checks": ["Plane-wave PAW DFT in VASP 6.6.1, with the potentials In_d, Ga_d_GW, Zn, O and H, at 450 eV, in a periodic amorphous cell of about 72 metal atoms, made self-consistent at the one k-point (¼, ¼, ¼). Each run begins with a rough one in PBEsol, which in a charged cell gives a BRMIX warning, as it starts from neutral atoms. Every run is a single point at a structure that r²SCAN relaxed in our DFT code, in a cell that a learned potential had quenched. A defect's structure is a minimum from a search about one site. It needn't be the lowest there, nor its charge the stable one. The cell has one defect for about 100 O, and a uniform background cancels any charge. Its O are matched to the perfect film's by the least movement, which also names any vacant site, and a distance from the defect is from the nearest of that site and its H. The O K edge is the absorption of X-rays by one O's 1s electron, in the dipole approximation, as the mean of three polarisations. The cell is made self-consistent, without spin, with a whole 1s electron or half of one taken from that O and from the cell, in the meta-GGA r²SCAN or LAK. With that density held, the empty levels are found at four special k-points. A line's energy is its level, plus the cost in total energy of the whole hole in the same functional, plus one constant for each method, which puts crystalline ZnO's highest peak at 537.6 eV, the median of seven published spectra, which span 1.1 eV. Lines are Gaussians, 1 eV wide at half height, and there are no vibrations or excitations of a second electron. Everything is for 528 to 548 eV. The edge is where the cross-section first reaches 0.25 Mb, the mean energy is weighted by it, and a peak is a maximum that stands out by 3% of the highest. An initial-state shift is the depth of r²SCAN's 1s level with no hole, less the mean in the perfect cell. For that, the levels of the half of the atoms that lie furthest from the defect are aligned with the perfect cell's. The O is the hydroxyl's, or at a vacancy the one within 4 Å whose level the vacancy changes most, up or down. It's compared with the O at the same site of the perfect film. A film's spectrum would be the mean over all its O. In, Ga and Zn count as bonded to O within 2.65, 2.35 and 2.5 Å, and to H within 2.45, 2.2 and 2.25, and H to O within 1.3. At three sites in r²SCAN with a whole hole, a 3×3×3 mesh in place of the four k-points changed the cross-section by 1% on average, and moved the edge and peaks by at most 0.1 eV, though a faint peak can come or go. No larger cell was tried, and no second code has repeated a spectrum. Six measured peaks of crystalline β-Ga₂O₃, In₂O₃ and Mg(OH)₂ were compared with our nearest ones. On the scale that we had fixed beforehand, from the highest peaks of ZnO and MgO, r²SCAN's with a whole hole were 1.0 eV off on average, or 30% of the peaks' spacing, which misses our bar of 15%. That matched different peaks of MgO, so after seeing the spectra we set the scale here on ZnO alone. On it the miss is 0.5 eV (15%) with a whole hole in either functional, which is no fresh test. Half a hole does as well on the oxides, but gives no separate first peak in the hydroxide. The heights weren't checked, and we found no measured spectrum of a film like these or of a defect. Sites with no such form, which can be most of them, give no value. Two sites that lead to one form count once, and a quantity is over those that have it in all its methods. The methods share their atoms, so they can agree on a difference that is only the sample's scatter."], "members": [{"member": "In:Ga:Zn = 2:0:1, cooled at 30 K/ps", "note": "Over 23 values, with a standard error of about 0.03. In 9, the form is shallow in r²SCAN, and may ionise in a larger cell. In 7, the form leaves a lasting rearrangement of the film. In 2, the form relaxes to another structure in HSE06.", "r²SCAN, whole hole": -0.09, "r²SCAN, half a hole": -0.2, "LAK, whole hole": -0.1}, {"member": "In:Ga:Zn = 5:1:3, cooled at 10 K/ps", "note": "Over 21 values, with a standard error of about 0.04. In 5, the form is shallow in r²SCAN, and may ionise in a larger cell. In 3, the form relaxes to another structure in HSE06.", "r²SCAN, whole hole": -0.03, "r²SCAN, half a hole": -0.1, "LAK, whole hole": -0.03}, {"member": "In:Ga:Zn = 3:1:2, cooled at 10 K/ps", "note": "Over 24 values, with a standard error of about 0.04. In 8, the form is shallow in r²SCAN, and may ionise in a larger cell. In 6, the form leaves a lasting rearrangement of the film.", "r²SCAN, whole hole": -0.04, "r²SCAN, half a hole": -0.14, "LAK, whole hole": -0.04}, {"member": "In:Ga:Zn = 4:2:3, cooled at 10 K/ps", "note": "Over 23 values, with a standard error of about 0.04. In 5, the form is shallow in r²SCAN, and may ionise in a larger cell. In 1, the form leaves a lasting rearrangement of the film.", "r²SCAN, whole hole": -0.01, "r²SCAN, half a hole": -0.12, "LAK, whole hole": -0.01}, {"member": "In:Ga:Zn = 1:1:1, cooled at 10 K/ps", "note": "Over 64 values, with a standard error of about 0.03. In 6, the form is shallow in r²SCAN, and may ionise in a larger cell. In 7, the form leaves a lasting rearrangement of the film.", "r²SCAN, whole hole": -0.06, "r²SCAN, half a hole": -0.14, "LAK, whole hole": -0.06}, {"member": "In:Ga:Zn = 1:3:2, cooled at 10 K/ps", "note": "Over 32 values, with a standard error of about 0.04. In 1, the form lies over another that a wider search found at its site. In 2, the form leaves a lasting rearrangement of the film.", "r²SCAN, whole hole": 0.02, "r²SCAN, half a hole": -0.04, "LAK, whole hole": 0.01}, {"member": "In:Ga:Zn = 0:2:1, cooled at 10 K/ps", "note": "Over 32 values, with a standard error of about 0.03. In 8, the form leaves a lasting rearrangement of the film.", "r²SCAN, whole hole": 0.03, "r²SCAN, half a hole": -0.05, "LAK, whole hole": 0.03}], "agreement": {"margin": 0.06, "all methods": {"on_each_member's_sign": {"agree": 1, "disagree": 0, "too_close_to_tell": 6}, "on_each_pair's_order": {"agree": 6, "disagree": 0, "too_close_to_tell": 15}}, "r²SCAN, half a hole against r²SCAN, whole hole": {"on_each_member's_sign": {"agree": 1, "disagree": 0, "too_close_to_tell": 6}, "on_each_pair's_order": {"agree": 6, "disagree": 0, "too_close_to_tell": 15}, "mean_difference": -0.0871, "mean_absolute_difference_as_percent_of_the_mean_size": null, "mean_absolute_difference_in_changes_between_members_as_percent_of_their_mean_size": null}, "LAK, whole hole against r²SCAN, whole hole": {"on_each_member's_sign": {"agree": 1, "disagree": 0, "too_close_to_tell": 6}, "on_each_pair's_order": {"agree": 6, "disagree": 0, "too_close_to_tell": 15}, "mean_difference": -0.00286, "mean_absolute_difference_as_percent_of_the_mean_size": null, "mean_absolute_difference_in_changes_between_members_as_percent_of_their_mean_size": null}}}, {"quantity": "the mean over a film of the edge of the most changed O within 4 Å at charge +2, in eV", "methods_and_checks": ["Plane-wave PAW DFT in VASP 6.6.1, with the potentials In_d, Ga_d_GW, Zn, O and H, at 450 eV, in a periodic amorphous cell of about 72 metal atoms, made self-consistent at the one k-point (¼, ¼, ¼). Each run begins with a rough one in PBEsol, which in a charged cell gives a BRMIX warning, as it starts from neutral atoms. Every run is a single point at a structure that r²SCAN relaxed in our DFT code, in a cell that a learned potential had quenched. A defect's structure is a minimum from a search about one site. It needn't be the lowest there, nor its charge the stable one. The cell has one defect for about 100 O, and a uniform background cancels any charge. Its O are matched to the perfect film's by the least movement, which also names any vacant site, and a distance from the defect is from the nearest of that site and its H. The O K edge is the absorption of X-rays by one O's 1s electron, in the dipole approximation, as the mean of three polarisations. The cell is made self-consistent, without spin, with a whole 1s electron or half of one taken from that O and from the cell, in the meta-GGA r²SCAN or LAK. With that density held, the empty levels are found at four special k-points. A line's energy is its level, plus the cost in total energy of the whole hole in the same functional, plus one constant for each method, which puts crystalline ZnO's highest peak at 537.6 eV, the median of seven published spectra, which span 1.1 eV. Lines are Gaussians, 1 eV wide at half height, and there are no vibrations or excitations of a second electron. Everything is for 528 to 548 eV. The edge is where the cross-section first reaches 0.25 Mb, the mean energy is weighted by it, and a peak is a maximum that stands out by 3% of the highest. An initial-state shift is the depth of r²SCAN's 1s level with no hole, less the mean in the perfect cell. For that, the levels of the half of the atoms that lie furthest from the defect are aligned with the perfect cell's. The O is the hydroxyl's, or at a vacancy the one within 4 Å whose level the vacancy changes most, up or down. It's compared with the O at the same site of the perfect film. A film's spectrum would be the mean over all its O. In, Ga and Zn count as bonded to O within 2.65, 2.35 and 2.5 Å, and to H within 2.45, 2.2 and 2.25, and H to O within 1.3. At three sites in r²SCAN with a whole hole, a 3×3×3 mesh in place of the four k-points changed the cross-section by 1% on average, and moved the edge and peaks by at most 0.1 eV, though a faint peak can come or go. No larger cell was tried, and no second code has repeated a spectrum. Six measured peaks of crystalline β-Ga₂O₃, In₂O₃ and Mg(OH)₂ were compared with our nearest ones. On the scale that we had fixed beforehand, from the highest peaks of ZnO and MgO, r²SCAN's with a whole hole were 1.0 eV off on average, or 30% of the peaks' spacing, which misses our bar of 15%. That matched different peaks of MgO, so after seeing the spectra we set the scale here on ZnO alone. On it the miss is 0.5 eV (15%) with a whole hole in either functional, which is no fresh test. Half a hole does as well on the oxides, but gives no separate first peak in the hydroxide. The heights weren't checked, and we found no measured spectrum of a film like these or of a defect. Sites with no such form, which can be most of them, give no value. Two sites that lead to one form count once, and a quantity is over those that have it in all its methods. The methods share their atoms, so they can agree on a difference that is only the sample's scatter."], "members": [{"member": "In:Ga:Zn = 2:0:1, cooled at 30 K/ps", "note": "Over 35 values, with a standard error of about 0.05. In 11, the form lies over another that a wider search found at its site. In 13, the form leaves a lasting rearrangement of the film. In 1, the form relaxes to another structure in HSE06.", "r²SCAN, whole hole": 531.26, "r²SCAN, half a hole": 531.05, "LAK, whole hole": 531.17}, {"member": "In:Ga:Zn = 5:1:3, cooled at 10 K/ps", "note": "Over 27 values, with a standard error of about 0.07. In 13, the form leaves a lasting rearrangement of the film. In 1, the form relaxes to another structure in HSE06. In 7, the form lies over another that a wider search found at its site.", "r²SCAN, whole hole": 531.56, "r²SCAN, half a hole": 531.39, "LAK, whole hole": 531.45}, {"member": "In:Ga:Zn = 3:1:2, cooled at 10 K/ps", "note": "Over 29 values, with a standard error of about 0.10. In 2, the form lies over another that a wider search found at its site. In 10, the form leaves a lasting rearrangement of the film. In 1, the form relaxes to another structure in HSE06.", "r²SCAN, whole hole": 531.71, "r²SCAN, half a hole": 531.55, "LAK, whole hole": 531.62}, {"member": "In:Ga:Zn = 4:2:3, cooled at 10 K/ps", "note": "Over 24 values, with a standard error of about 0.15. In 3, the form relaxes to another structure in HSE06. In 4, the form leaves a lasting rearrangement of the film. In 2, the form lies over another that a wider search found at its site.", "r²SCAN, whole hole": 531.76, "r²SCAN, half a hole": 531.67, "LAK, whole hole": 531.67}, {"member": "In:Ga:Zn = 1:1:1, cooled at 10 K/ps", "note": "Over 71 values, with a standard error of about 0.06. In 12, the form lies over another that a wider search found at its site. In 19, the form leaves a lasting rearrangement of the film.", "r²SCAN, whole hole": 531.89, "r²SCAN, half a hole": 531.77, "LAK, whole hole": 531.8}, {"member": "In:Ga:Zn = 1:3:2, cooled at 10 K/ps", "note": "Over 33 values, with a standard error of about 0.09. In 11, the form leaves a lasting rearrangement of the film. In 5, the form lies over another that a wider search found at its site.", "r²SCAN, whole hole": 532.16, "r²SCAN, half a hole": 532.1, "LAK, whole hole": 532.07}, {"member": "In:Ga:Zn = 0:2:1, cooled at 10 K/ps", "note": "Over 34 values, with a standard error of about 0.06. In 15, the form leaves a lasting rearrangement of the film. In 3, the form lies over another that a wider search found at its site.", "r²SCAN, whole hole": 532.58, "r²SCAN, half a hole": 532.63, "LAK, whole hole": 532.47}], "agreement": {"margin": 0.21, "all methods": {"on_each_member's_sign": {"agree": 7, "disagree": 0}, "on_each_pair's_order": {"agree": 16, "disagree": 0, "too_close_to_tell": 5}}, "r²SCAN, half a hole against r²SCAN, whole hole": {"on_each_member's_sign": {"agree": 7, "disagree": 0}, "on_each_pair's_order": {"agree": 16, "disagree": 0, "too_close_to_tell": 5}, "mean_difference": -0.109, "mean_absolute_difference_as_percent_of_the_mean_size": 0.0, "mean_absolute_difference_in_changes_between_members_as_percent_of_their_mean_size": 20.0}, "LAK, whole hole against r²SCAN, whole hole": {"on_each_member's_sign": {"agree": 7, "disagree": 0}, "on_each_pair's_order": {"agree": 16, "disagree": 0, "too_close_to_tell": 5}, "mean_difference": -0.0957, "mean_absolute_difference_as_percent_of_the_mean_size": 0.0, "mean_absolute_difference_in_changes_between_members_as_percent_of_their_mean_size": 1.9}}}, {"quantity": "the mean over a film of the edge of the most changed O within 4 Å at charge 0, in eV", "methods_and_checks": ["Plane-wave PAW DFT in VASP 6.6.1, with the potentials In_d, Ga_d_GW, Zn, O and H, at 450 eV, in a periodic amorphous cell of about 72 metal atoms, made self-consistent at the one k-point (¼, ¼, ¼). Each run begins with a rough one in PBEsol, which in a charged cell gives a BRMIX warning, as it starts from neutral atoms. Every run is a single point at a structure that r²SCAN relaxed in our DFT code, in a cell that a learned potential had quenched. A defect's structure is a minimum from a search about one site. It needn't be the lowest there, nor its charge the stable one. The cell has one defect for about 100 O, and a uniform background cancels any charge. Its O are matched to the perfect film's by the least movement, which also names any vacant site, and a distance from the defect is from the nearest of that site and its H. The O K edge is the absorption of X-rays by one O's 1s electron, in the dipole approximation, as the mean of three polarisations. The cell is made self-consistent, without spin, with a whole 1s electron or half of one taken from that O and from the cell, in the meta-GGA r²SCAN or LAK. With that density held, the empty levels are found at four special k-points. A line's energy is its level, plus the cost in total energy of the whole hole in the same functional, plus one constant for each method, which puts crystalline ZnO's highest peak at 537.6 eV, the median of seven published spectra, which span 1.1 eV. Lines are Gaussians, 1 eV wide at half height, and there are no vibrations or excitations of a second electron. Everything is for 528 to 548 eV. The edge is where the cross-section first reaches 0.25 Mb, the mean energy is weighted by it, and a peak is a maximum that stands out by 3% of the highest. An initial-state shift is the depth of r²SCAN's 1s level with no hole, less the mean in the perfect cell. For that, the levels of the half of the atoms that lie furthest from the defect are aligned with the perfect cell's. The O is the hydroxyl's, or at a vacancy the one within 4 Å whose level the vacancy changes most, up or down. It's compared with the O at the same site of the perfect film. A film's spectrum would be the mean over all its O. In, Ga and Zn count as bonded to O within 2.65, 2.35 and 2.5 Å, and to H within 2.45, 2.2 and 2.25, and H to O within 1.3. At three sites in r²SCAN with a whole hole, a 3×3×3 mesh in place of the four k-points changed the cross-section by 1% on average, and moved the edge and peaks by at most 0.1 eV, though a faint peak can come or go. No larger cell was tried, and no second code has repeated a spectrum. Six measured peaks of crystalline β-Ga₂O₃, In₂O₃ and Mg(OH)₂ were compared with our nearest ones. On the scale that we had fixed beforehand, from the highest peaks of ZnO and MgO, r²SCAN's with a whole hole were 1.0 eV off on average, or 30% of the peaks' spacing, which misses our bar of 15%. That matched different peaks of MgO, so after seeing the spectra we set the scale here on ZnO alone. On it the miss is 0.5 eV (15%) with a whole hole in either functional, which is no fresh test. Half a hole does as well on the oxides, but gives no separate first peak in the hydroxide. The heights weren't checked, and we found no measured spectrum of a film like these or of a defect. Sites with no such form, which can be most of them, give no value. Two sites that lead to one form count once, and a quantity is over those that have it in all its methods. The methods share their atoms, so they can agree on a difference that is only the sample's scatter."], "members": [{"member": "In:Ga:Zn = 2:0:1, cooled at 30 K/ps", "note": "Over 23 values, with a standard error of about 0.10. In 9, the form is shallow in r²SCAN, and may ionise in a larger cell. In 7, the form leaves a lasting rearrangement of the film. In 2, the form relaxes to another structure in HSE06.", "r²SCAN, whole hole": 531.11, "r²SCAN, half a hole": 530.84, "LAK, whole hole": 531.06}, {"member": "In:Ga:Zn = 5:1:3, cooled at 10 K/ps", "note": "Over 21 values, with a standard error of about 0.10. In 5, the form is shallow in r²SCAN, and may ionise in a larger cell. In 3, the form relaxes to another structure in HSE06.", "r²SCAN, whole hole": 531.57, "r²SCAN, half a hole": 531.34, "LAK, whole hole": 531.53}, {"member": "In:Ga:Zn = 3:1:2, cooled at 10 K/ps", "note": "Over 24 values, with a standard error of about 0.11. In 8, the form is shallow in r²SCAN, and may ionise in a larger cell. In 6, the form leaves a lasting rearrangement of the film.", "r²SCAN, whole hole": 531.59, "r²SCAN, half a hole": 531.38, "LAK, whole hole": 531.53}, {"member": "In:Ga:Zn = 4:2:3, cooled at 10 K/ps", "note": "Over 23 values, with a standard error of about 0.09. In 5, the form is shallow in r²SCAN, and may ionise in a larger cell. In 1, the form leaves a lasting rearrangement of the film.", "r²SCAN, whole hole": 531.46, "r²SCAN, half a hole": 531.24, "LAK, whole hole": 531.41}, {"member": "In:Ga:Zn = 1:1:1, cooled at 10 K/ps", "note": "Over 64 values, with a standard error of about 0.06. In 6, the form is shallow in r²SCAN, and may ionise in a larger cell. In 7, the form leaves a lasting rearrangement of the film.", "r²SCAN, whole hole": 531.78, "r²SCAN, half a hole": 531.63, "LAK, whole hole": 531.72}, {"member": "In:Ga:Zn = 1:3:2, cooled at 10 K/ps", "note": "Over 32 values, with a standard error of about 0.07. In 1, the form lies over another that a wider search found at its site. In 2, the form leaves a lasting rearrangement of the film.", "r²SCAN, whole hole": 532.27, "r²SCAN, half a hole": 532.19, "LAK, whole hole": 532.18}, {"member": "In:Ga:Zn = 0:2:1, cooled at 10 K/ps", "note": "Over 32 values, with a standard error of about 0.08. In 8, the form leaves a lasting rearrangement of the film.", "r²SCAN, whole hole": 532.34, "r²SCAN, half a hole": 532.31, "LAK, whole hole": 532.27}], "agreement": {"margin": 0.15, "all methods": {"on_each_member's_sign": {"agree": 7, "disagree": 0}, "on_each_pair's_order": {"agree": 17, "disagree": 0, "too_close_to_tell": 4}}, "r²SCAN, half a hole against r²SCAN, whole hole": {"on_each_member's_sign": {"agree": 7, "disagree": 0}, "on_each_pair's_order": {"agree": 17, "disagree": 0, "too_close_to_tell": 4}, "mean_difference": -0.17, "mean_absolute_difference_as_percent_of_the_mean_size": 0.0, "mean_absolute_difference_in_changes_between_members_as_percent_of_their_mean_size": 19.7}, "LAK, whole hole against r²SCAN, whole hole": {"on_each_member's_sign": {"agree": 7, "disagree": 0}, "on_each_pair's_order": {"agree": 17, "disagree": 0, "too_close_to_tell": 4}, "mean_difference": -0.06, "mean_absolute_difference_as_percent_of_the_mean_size": 0.0, "mean_absolute_difference_in_changes_between_members_as_percent_of_their_mean_size": 3.6}}}, {"quantity": "the mean over a film of the mean energy of the most changed O within 4 Å at charge +2, in eV", "methods_and_checks": ["Plane-wave PAW DFT in VASP 6.6.1, with the potentials In_d, Ga_d_GW, Zn, O and H, at 450 eV, in a periodic amorphous cell of about 72 metal atoms, made self-consistent at the one k-point (¼, ¼, ¼). Each run begins with a rough one in PBEsol, which in a charged cell gives a BRMIX warning, as it starts from neutral atoms. Every run is a single point at a structure that r²SCAN relaxed in our DFT code, in a cell that a learned potential had quenched. A defect's structure is a minimum from a search about one site. It needn't be the lowest there, nor its charge the stable one. The cell has one defect for about 100 O, and a uniform background cancels any charge. Its O are matched to the perfect film's by the least movement, which also names any vacant site, and a distance from the defect is from the nearest of that site and its H. The O K edge is the absorption of X-rays by one O's 1s electron, in the dipole approximation, as the mean of three polarisations. The cell is made self-consistent, without spin, with a whole 1s electron or half of one taken from that O and from the cell, in the meta-GGA r²SCAN or LAK. With that density held, the empty levels are found at four special k-points. A line's energy is its level, plus the cost in total energy of the whole hole in the same functional, plus one constant for each method, which puts crystalline ZnO's highest peak at 537.6 eV, the median of seven published spectra, which span 1.1 eV. Lines are Gaussians, 1 eV wide at half height, and there are no vibrations or excitations of a second electron. Everything is for 528 to 548 eV. The edge is where the cross-section first reaches 0.25 Mb, the mean energy is weighted by it, and a peak is a maximum that stands out by 3% of the highest. An initial-state shift is the depth of r²SCAN's 1s level with no hole, less the mean in the perfect cell. For that, the levels of the half of the atoms that lie furthest from the defect are aligned with the perfect cell's. The O is the hydroxyl's, or at a vacancy the one within 4 Å whose level the vacancy changes most, up or down. It's compared with the O at the same site of the perfect film. A film's spectrum would be the mean over all its O. In, Ga and Zn count as bonded to O within 2.65, 2.35 and 2.5 Å, and to H within 2.45, 2.2 and 2.25, and H to O within 1.3. At three sites in r²SCAN with a whole hole, a 3×3×3 mesh in place of the four k-points changed the cross-section by 1% on average, and moved the edge and peaks by at most 0.1 eV, though a faint peak can come or go. No larger cell was tried, and no second code has repeated a spectrum. Six measured peaks of crystalline β-Ga₂O₃, In₂O₃ and Mg(OH)₂ were compared with our nearest ones. On the scale that we had fixed beforehand, from the highest peaks of ZnO and MgO, r²SCAN's with a whole hole were 1.0 eV off on average, or 30% of the peaks' spacing, which misses our bar of 15%. That matched different peaks of MgO, so after seeing the spectra we set the scale here on ZnO alone. On it the miss is 0.5 eV (15%) with a whole hole in either functional, which is no fresh test. Half a hole does as well on the oxides, but gives no separate first peak in the hydroxide. The heights weren't checked, and we found no measured spectrum of a film like these or of a defect. Sites with no such form, which can be most of them, give no value. Two sites that lead to one form count once, and a quantity is over those that have it in all its methods. The methods share their atoms, so they can agree on a difference that is only the sample's scatter."], "members": [{"member": "In:Ga:Zn = 2:0:1, cooled at 30 K/ps", "note": "Over 35 values, with a standard error of about 0.03. In 11, the form lies over another that a wider search found at its site. In 13, the form leaves a lasting rearrangement of the film. In 1, the form relaxes to another structure in HSE06.", "r²SCAN, whole hole": 538.2, "r²SCAN, half a hole": 538.27, "LAK, whole hole": 538.17}, {"member": "In:Ga:Zn = 5:1:3, cooled at 10 K/ps", "note": "Over 27 values, with a standard error of about 0.05. In 13, the form leaves a lasting rearrangement of the film. In 1, the form relaxes to another structure in HSE06. In 7, the form lies over another that a wider search found at its site.", "r²SCAN, whole hole": 538.38, "r²SCAN, half a hole": 538.53, "LAK, whole hole": 538.33}, {"member": "In:Ga:Zn = 3:1:2, cooled at 10 K/ps", "note": "Over 29 values, with a standard error of about 0.05. In 2, the form lies over another that a wider search found at its site. In 10, the form leaves a lasting rearrangement of the film. In 1, the form relaxes to another structure in HSE06.", "r²SCAN, whole hole": 538.39, "r²SCAN, half a hole": 538.56, "LAK, whole hole": 538.35}, {"member": "In:Ga:Zn = 4:2:3, cooled at 10 K/ps", "note": "Over 24 values, with a standard error of about 0.07. In 3, the form relaxes to another structure in HSE06. In 4, the form leaves a lasting rearrangement of the film. In 2, the form lies over another that a wider search found at its site.", "r²SCAN, whole hole": 538.41, "r²SCAN, half a hole": 538.61, "LAK, whole hole": 538.37}, {"member": "In:Ga:Zn = 1:1:1, cooled at 10 K/ps", "note": "Over 71 values, with a standard error of about 0.03. In 12, the form lies over another that a wider search found at its site. In 19, the form leaves a lasting rearrangement of the film.", "r²SCAN, whole hole": 538.46, "r²SCAN, half a hole": 538.68, "LAK, whole hole": 538.41}, {"member": "In:Ga:Zn = 1:3:2, cooled at 10 K/ps", "note": "Over 33 values, with a standard error of about 0.04. In 11, the form leaves a lasting rearrangement of the film. In 5, the form lies over another that a wider search found at its site.", "r²SCAN, whole hole": 538.55, "r²SCAN, half a hole": 538.86, "LAK, whole hole": 538.51}, {"member": "In:Ga:Zn = 0:2:1, cooled at 10 K/ps", "note": "Over 34 values, with a standard error of about 0.04. In 15, the form leaves a lasting rearrangement of the film. In 3, the form lies over another that a wider search found at its site.", "r²SCAN, whole hole": 538.69, "r²SCAN, half a hole": 539.1, "LAK, whole hole": 538.63}], "agreement": {"margin": 0.09, "all methods": {"on_each_member's_sign": {"agree": 7, "disagree": 0}, "on_each_pair's_order": {"agree": 14, "disagree": 0, "too_close_to_tell": 7}}, "r²SCAN, half a hole against r²SCAN, whole hole": {"on_each_member's_sign": {"agree": 7, "disagree": 0}, "on_each_pair's_order": {"agree": 14, "disagree": 0, "too_close_to_tell": 7}, "mean_difference": 0.219, "mean_absolute_difference_as_percent_of_the_mean_size": 0.0, "mean_absolute_difference_in_changes_between_members_as_percent_of_their_mean_size": 73.9}, "LAK, whole hole against r²SCAN, whole hole": {"on_each_member's_sign": {"agree": 7, "disagree": 0}, "on_each_pair's_order": {"agree": 14, "disagree": 0, "too_close_to_tell": 7}, "mean_difference": -0.0443, "mean_absolute_difference_as_percent_of_the_mean_size": 0.0, "mean_absolute_difference_in_changes_between_members_as_percent_of_their_mean_size": 6.4}}}, {"quantity": "the mean over a film of the mean energy of the most changed O within 4 Å at charge 0, in eV", "methods_and_checks": ["Plane-wave PAW DFT in VASP 6.6.1, with the potentials In_d, Ga_d_GW, Zn, O and H, at 450 eV, in a periodic amorphous cell of about 72 metal atoms, made self-consistent at the one k-point (¼, ¼, ¼). Each run begins with a rough one in PBEsol, which in a charged cell gives a BRMIX warning, as it starts from neutral atoms. Every run is a single point at a structure that r²SCAN relaxed in our DFT code, in a cell that a learned potential had quenched. A defect's structure is a minimum from a search about one site. It needn't be the lowest there, nor its charge the stable one. The cell has one defect for about 100 O, and a uniform background cancels any charge. Its O are matched to the perfect film's by the least movement, which also names any vacant site, and a distance from the defect is from the nearest of that site and its H. The O K edge is the absorption of X-rays by one O's 1s electron, in the dipole approximation, as the mean of three polarisations. The cell is made self-consistent, without spin, with a whole 1s electron or half of one taken from that O and from the cell, in the meta-GGA r²SCAN or LAK. With that density held, the empty levels are found at four special k-points. A line's energy is its level, plus the cost in total energy of the whole hole in the same functional, plus one constant for each method, which puts crystalline ZnO's highest peak at 537.6 eV, the median of seven published spectra, which span 1.1 eV. Lines are Gaussians, 1 eV wide at half height, and there are no vibrations or excitations of a second electron. Everything is for 528 to 548 eV. The edge is where the cross-section first reaches 0.25 Mb, the mean energy is weighted by it, and a peak is a maximum that stands out by 3% of the highest. An initial-state shift is the depth of r²SCAN's 1s level with no hole, less the mean in the perfect cell. For that, the levels of the half of the atoms that lie furthest from the defect are aligned with the perfect cell's. The O is the hydroxyl's, or at a vacancy the one within 4 Å whose level the vacancy changes most, up or down. It's compared with the O at the same site of the perfect film. A film's spectrum would be the mean over all its O. In, Ga and Zn count as bonded to O within 2.65, 2.35 and 2.5 Å, and to H within 2.45, 2.2 and 2.25, and H to O within 1.3. At three sites in r²SCAN with a whole hole, a 3×3×3 mesh in place of the four k-points changed the cross-section by 1% on average, and moved the edge and peaks by at most 0.1 eV, though a faint peak can come or go. No larger cell was tried, and no second code has repeated a spectrum. Six measured peaks of crystalline β-Ga₂O₃, In₂O₃ and Mg(OH)₂ were compared with our nearest ones. On the scale that we had fixed beforehand, from the highest peaks of ZnO and MgO, r²SCAN's with a whole hole were 1.0 eV off on average, or 30% of the peaks' spacing, which misses our bar of 15%. That matched different peaks of MgO, so after seeing the spectra we set the scale here on ZnO alone. On it the miss is 0.5 eV (15%) with a whole hole in either functional, which is no fresh test. Half a hole does as well on the oxides, but gives no separate first peak in the hydroxide. The heights weren't checked, and we found no measured spectrum of a film like these or of a defect. Sites with no such form, which can be most of them, give no value. Two sites that lead to one form count once, and a quantity is over those that have it in all its methods. The methods share their atoms, so they can agree on a difference that is only the sample's scatter."], "members": [{"member": "In:Ga:Zn = 2:0:1, cooled at 30 K/ps", "note": "Over 23 values, with a standard error of about 0.04. In 9, the form is shallow in r²SCAN, and may ionise in a larger cell. In 7, the form leaves a lasting rearrangement of the film. In 2, the form relaxes to another structure in HSE06.", "r²SCAN, whole hole": 538.12, "r²SCAN, half a hole": 538.12, "LAK, whole hole": 538.1}, {"member": "In:Ga:Zn = 5:1:3, cooled at 10 K/ps", "note": "Over 21 values, with a standard error of about 0.06. In 5, the form is shallow in r²SCAN, and may ionise in a larger cell. In 3, the form relaxes to another structure in HSE06.", "r²SCAN, whole hole": 538.38, "r²SCAN, half a hole": 538.54, "LAK, whole hole": 538.35}, {"member": "In:Ga:Zn = 3:1:2, cooled at 10 K/ps", "note": "Over 24 values, with a standard error of about 0.05. In 8, the form is shallow in r²SCAN, and may ionise in a larger cell. In 6, the form leaves a lasting rearrangement of the film.", "r²SCAN, whole hole": 538.48, "r²SCAN, half a hole": 538.6, "LAK, whole hole": 538.45}, {"member": "In:Ga:Zn = 4:2:3, cooled at 10 K/ps", "note": "Over 23 values, with a standard error of about 0.06. In 5, the form is shallow in r²SCAN, and may ionise in a larger cell. In 1, the form leaves a lasting rearrangement of the film.", "r²SCAN, whole hole": 538.49, "r²SCAN, half a hole": 538.6, "LAK, whole hole": 538.47}, {"member": "In:Ga:Zn = 1:1:1, cooled at 10 K/ps", "note": "Over 64 values, with a standard error of about 0.03. In 6, the form is shallow in r²SCAN, and may ionise in a larger cell. In 7, the form leaves a lasting rearrangement of the film.", "r²SCAN, whole hole": 538.51, "r²SCAN, half a hole": 538.69, "LAK, whole hole": 538.48}, {"member": "In:Ga:Zn = 1:3:2, cooled at 10 K/ps", "note": "Over 32 values, with a standard error of about 0.04. In 1, the form lies over another that a wider search found at its site. In 2, the form leaves a lasting rearrangement of the film.", "r²SCAN, whole hole": 538.68, "r²SCAN, half a hole": 539.0, "LAK, whole hole": 538.64}, {"member": "In:Ga:Zn = 0:2:1, cooled at 10 K/ps", "note": "Over 32 values, with a standard error of about 0.04. In 8, the form leaves a lasting rearrangement of the film.", "r²SCAN, whole hole": 538.75, "r²SCAN, half a hole": 539.1, "LAK, whole hole": 538.71}], "agreement": {"margin": 0.09, "all methods": {"on_each_member's_sign": {"agree": 7, "disagree": 0}, "on_each_pair's_order": {"agree": 15, "disagree": 0, "too_close_to_tell": 6}}, "r²SCAN, half a hole against r²SCAN, whole hole": {"on_each_member's_sign": {"agree": 7, "disagree": 0}, "on_each_pair's_order": {"agree": 15, "disagree": 0, "too_close_to_tell": 6}, "mean_difference": 0.177, "mean_absolute_difference_as_percent_of_the_mean_size": 0.0, "mean_absolute_difference_in_changes_between_members_as_percent_of_their_mean_size": 60.7}, "LAK, whole hole against r²SCAN, whole hole": {"on_each_member's_sign": {"agree": 7, "disagree": 0}, "on_each_pair's_order": {"agree": 17, "disagree": 0, "too_close_to_tell": 4}, "mean_difference": -0.03, "mean_absolute_difference_as_percent_of_the_mean_size": 0.0, "mean_absolute_difference_in_changes_between_members_as_percent_of_their_mean_size": 4.0}}}]}